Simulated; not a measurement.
{"formula": "SiC", "crystal": "4H-SiC", "space_group": "P6_3mc", "property": "how much a point defect lowers the lattice thermal conductivity", "of": {"defect": "P between the atoms", "charge": 1, "unpaired_electrons": 0, "masses_amu": {"P": 31.0}, "1e20_per_cm3_as_percent_of_the_atoms": 0.1}, "series": ["Defects between the atoms in 4H-SiC, at a charge of +1, as scatterers of heat", "P between the atoms in 4H-SiC, at each charge, as a scatterer of heat", "P between the atoms in different crystals, at a charge of +1, as a scatterer of heat"], "method": {"programs": "VASP 6.6.1 for the forces, phono3py 4.13 for three-phonon scattering and the Boltzmann equation, FourPhonon 1.3 for four-phonon scattering, and our own scripts for the sum over the three lowest branches, isotope scattering (by Tamura's formula), relaxations, force constants and T-matrix", "steps": ["The defect's spin and starting structure were taken from a separate search of ours in VASP, among several structures. ", "It was relaxed in r²SCAN in supercells of 72 and 256 sites, and from r²SCAN's structure in HSE06 and in PBEsol in 72, each at that method's own lattice constants, in a uniform background charge. Since one k-point can distort a defect in the small supercell, r²SCAN relaxed it there with 3 symmetric ones, and the force that one alone then leaves was taken out of the other two methods' relaxations. Its distances and stretching constants are given for the large supercell in r²SCAN, and for the small one in the other two.", "In each of those, force constants were calculated for the guest and its first neighbours, and for any far-moved or spin-bearing atoms and their neighbours, by moves of ±0.02 Å, with symmetry used for equivalent atoms. In r²SCAN's small supercell that was done for the nearest 20 atoms, out to about the second neighbours, and every method takes the outer ones' part from there. HSE06 and PBEsol take the change from the small supercell to the large one from r²SCAN. Further out, to about 8 Å, the change in the force constants comes from the defect's strain and the pure crystal's third-order constants.", "Each phonon's rate of scattering is the T-matrix's, which holds to all orders for one defect in an endless crystal (after Mingo and others, 2010). It's averaged over the defect's orientations, multiplied by the concentration, and added to the phonon's other rates. A rate that is given for a frequency is a weighted mean over the phonons within about 12% of it, each scaled to it as the fourth power (or within about 20% and as the square, for the pure crystal's). So near a sharp resonance it can be far from the rate at that very frequency. Mass and bonds interfere, so their separate parts don't add up to the whole. A resonance here is a frequency at which one scattering channel's phase shift rises through an odd multiple of π/2, where that channel scatters as strongly as it can. It may be sharp or very broad, and is counted only if the shift goes on by at least 0.1π before it falls back. The shifts are found with the crystal's spectrum smoothed over about 0.2% of its highest frequency, so a resonance that needs a sharper feature of that spectrum, such as a flat band's edge, isn't counted. In 200 tests on coarser grids of frequencies and wavevectors, 96% gave the same result within 3%. In the others the lowest resonance moved by up to 60%, or was found on only one grid.", "The pure crystal was relaxed in each method, at 0 K and with no thermal expansion. HSE06's was relaxed in r²SCAN with the hybrid's change in the forces and stress added, as found in a supercell of 72 atoms.", "Its harmonic force constants come from moving each atom by ±0.02 Å, in r²SCAN in a supercell of 256 atoms. HSE06's and PBEsol's are those, plus the method's own difference from r²SCAN in 72 atoms. Each supercell has one k-point, away from Γ, and a cutoff of 420 eV. The dipoles' long-range part has VASP's Born charges in PBEsol, and the electronic permittivity in r²SCAN from our DFT code. It's multiplied by 1.02 in HSE06 and 0.92 in PBEsol, as fitted to their distant force constants.", "Its third- and fourth-order constants were fitted to the forces in small, randomly shaken supercells, in r²SCAN and in PBEsol. HSE06 has no fit of its own. It takes r²SCAN's, with the third order multiplied by 1.03, the ratio of the two methods' cubic forces in one shaken supercell.", "The conductivity is the lattice's alone, with three-phonon, four-phonon and natural isotope scattering, and is a mean over directions unless one is named. Relaxation times were summed over a mesh of 3,703 wavevectors, except in the three lowest branches, which our own script summed over 6,000 distinct ones that crowd towards Γ. There the three- and four-phonon rates are interpolated, with the three-phonon ones near Γ calculated on meshes two and four times as fine. For longer waves than were calculated, both are taken to fall as the square of the frequency. What the full solution of the Boltzmann equation adds to the relaxation times' result was taken from a mesh of 1,125 wavevectors, and the tunnelling between branches was added."], "known_error": "This method missed our pass mark against measurements at 300 K. For 11 impurities that give few free carriers, r²SCAN's added thermal resistivity is typically off by a factor of 1.6, either way, where the mark was 1.5. The worst three are off by 2.5 to 3, and the conductivity itself typically by 22%. Of 21 pairs of their samples that differ clearly, 15 are in the right order. A twelfth impurity gave no result. No interstitial is in that check. It's much worse for dopants that give free carriers. For five in Si, 3C-SiC and GaN, the measured added resistivity is typically four times r²SCAN's, and can be far more, probably because the carriers' own scattering is left out. So these values aren't those of a crystal with that many free carriers. The change in the force constants is cut off beyond the nearest atoms, in every method alike. Against r²SCAN's own forces for a frozen sound wave, on ten dopants, that put the bonds' part of the scattering off by about 10% in the middle of the acoustic band, and by a typical factor of 1.5 (2.7 at worst) at the lowest frequencies tested, either way. Against published calculations of 12 defects, r²SCAN's added resistivity is within 40% for nine. For three shallow dopants it's about two to four times smaller than theirs, which we haven't explained."}, "structure": {"host": {"sites_in_r²SCAN": [["Si", "2a", 0.0, 0.0, 0.0], ["Si", "2b", 0.3333, 0.6667, 0.25], ["C", "2a", 0.0, 0.0, 0.1874], ["C", "2b", 0.3333, 0.6667, 0.4381]], "starting_structure": "a calculated one from the Alexandria database"}, "the_guest's_place_in_r²SCAN_as_fractions_of_the_cell": [0.706, 0.738, 0.05], "nearby_atoms_in_r²SCAN_in_Å_from_the_guest_with_x_along_a_and_y_in_the_plane_of_a_and_b": [["P", 0.0, 0.0, 0.0], ["C", 0.54, 0.58, 1.58], ["C", 0.52, -1.37, -1.07], ["Si", 0.47, 1.28, -1.49], ["Si", -1.1, -2.08, -0.47], ["Si", -1.1, -0.26, 2.11], ["Si", -2.49, 0.67, -0.49], ["C", -1.27, 1.87, -1.37], ["C", -1.06, -2.04, 1.44], ["Si", 2.09, -2.05, -0.46], ["Si", 2.1, -0.25, 2.09], ["C", -2.58, 0.69, 1.41], ["C", -2.57, -1.1, -1.14], ["C", 2.18, 1.75, -1.27], ["Si", 0.51, 2.44, 2.0], ["C", 2.06, -2.01, 1.42], ["Si", 0.5, -1.14, -2.97]]}, "notes": {"on all the methods": ["These values are for this defect alone, spread at random, with no clusters or precipitates. The higher concentrations may be far more than the crystal can dissolve.", "A charged defect comes with free carriers or with other defects that balance its charge, and their own scattering is left out, as is any heat that carriers conduct. For a shallow dopant, the free carriers can scatter more than the dopant does.", "The charge's pull on the ions is included only within the supercell. In 16 tests in r²SCAN, carrying it on to 11 Å by Coulomb's law typically raised the added resistivity by about 10% (from −4 to +21%), so it's probably a little low here, unless other charges screen that pull. The rates at the lowest frequencies typically rose by half, and at most nearly threefold, while some others fell. In 56 more tests it moved the lowest resonance by over 10% in about a tenth, and at most by a factor of two.", "Spin–orbit coupling is left out.", "In r²SCAN, the added resistivity at 1e20 per cm³ changes by 3.5% without the finest mesh of wavevectors, by relaxation times, and by 2.3% if the second neighbours' own force constants come from the strain alone.", "In the small supercell, one k-point leaves a force of up to 0.31 eV/Å in r²SCAN on the structure that was relaxed with several. So the defect feels its periodic images strongly there, and the other methods' differences from r²SCAN are less sure.", "The pure crystal's own force constants and scattering rates were calculated once beforehand, in 392 core-hours, which the runs below leave out.", "VASP prints its BRMIX warning once in a charged cell's first, rough run, since that starts from neutral atoms' density. That one is harmless."]}, "run_times": ["r²SCAN relaxation in VASP, 3 runs (73 to 257 atoms): 489 to 2,748 s each on 32 vCPUs (AMD EPYC, Intel Xeon).", "r²SCAN relaxation in VASP (73 atoms): 65 s on 16 vCPUs (AMD EPYC).", "r²SCAN force constants in VASP, 2 runs (73 atoms): 1,592 to 1,786 s each on 16 vCPUs (AMD EPYC, Intel Xeon).", "the change in the force constants, and the supercell's stability, 8 runs: 2 to 3 s each on 4 vCPUs (AMD EPYC).", "r²SCAN force constants in VASP, 12 runs (257 atoms): 1,443 to 2,773 s each on 32 vCPUs (AMD EPYC, Intel Xeon).", "the T-matrix, and the Boltzmann equation in phono3py, 3 runs: 238 to 246 s each on 16 vCPUs (Intel Xeon).", "the scattering's phase shifts, for any resonances, 3 runs: 62 to 72 s each on 16 vCPUs (AMD EPYC, Intel Xeon).", "HSE06 relaxation in VASP (73 atoms): 230 s on 16 vCPUs (Intel Xeon).", "HSE06 force constants in VASP, 3 runs (73 atoms): 832 to 1,826 s each on 16 vCPUs (AMD EPYC).", "PBEsol relaxation in VASP (73 atoms): 74 s on 16 vCPUs (Intel Xeon).", "PBEsol force constants in VASP (73 atoms): 1,063 s on 16 vCPUs (Intel Xeon)."]}